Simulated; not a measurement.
{"formula": "CaPd5B2", "space_group": "Immm", "property": "electric field gradients and quadrupole couplings", "method": {"name": "r²SCAN", "program": "our DFT code", "known_error": "In our tests on 74 crystals, 83 quadrupole couplings of various elements lay typically 10% from the measured ones, and within 25% four times in five, though small ones can be far off."}, "notes": ["The gradients are for atoms at rest. Vzz is the tensor's principal value of largest size. A coupling is the size of eQVzz/h, for the isotope's tabulated quadrupole moment Q (Stone, IAEA, INDC(NDS)-0833, 2021). A site's number counts its element's sites in the structure's order."], "caution": "Some of these results are doubtful; see the notes after them.", "structure": {"cell": {"a": 3.96, "b": 6.204, "c": 9.379}, "sites": [["Ca", "2a", 0, 0, 0], ["Pd", "2d", 0.5, 0, 0.5], ["Pd", "8l", 0, 0.2145, 0.3441], ["B", "4j", 0.5, 0, 0.2749]], "relaxed_in": "r²SCAN", "starting_structure": "a guess, made by putting other elements into a known structure and scaling its cell"}, "values": {"sites": {"Ca": {"Vzz_1e21_V_per_m2": 1.67, "asymmetry": 0.27, "isotope": "43Ca", "quadrupole_coupling_size_MHz": 1.65, "highest_NQR_line_MHz": 0.35}, "Pd1": {"Vzz_1e21_V_per_m2": -6.57, "asymmetry": 0.64, "isotope": "105Pd", "quadrupole_coupling_size_MHz": 105, "highest_NQR_line_MHz": 29.4}, "Pd2": {"Vzz_1e21_V_per_m2": 6.98, "asymmetry": 0.32, "isotope": "105Pd", "quadrupole_coupling_size_MHz": 111, "highest_NQR_line_MHz": 32.8}, "B": {"Vzz_1e21_V_per_m2": 1.0, "asymmetry": 0.05, "Vzz_axis": "along a", "isotope": "11B", "quadrupole_coupling_size_MHz": 0.983, "highest_NQR_line_MHz": 0.492}}}, "ground_state": {"method": "r²SCAN", "program": "our DFT code", "energy_above_hull_meV_per_atom": 106, "magnetic_order": "none"}, "notes_on_the_results": {"notes": ["By Löwdin's projections, B's p orbital along the axis of Vzz holds 0.72 electrons, and the two across it 0.84 each on average. These counts move charge from anions to cations, so they compare only between sites with like neighbours, and to about 0.03 electron. In our tests an imbalance of under 0.2 electron followed the gradient poorly.", "The gradient at Pd1 and Pd2 is what is left of large parts that cancel. In our repeats of gradients over 0.3 × 10²¹ V/m² that passed our other checks, our DFT code's and VASP's sizes differed by over a quarter at 3 of 36 sites of Pd and 12 of 55 of Pt.", "At Ca, Pd1 and Pd2, a coarser mesh of k-points may change the gradient by up to a quarter, or by 0.04 × 10²¹ V/m² where it is small."]}, "run_times": {"this_property": ["Our DFT code, r²SCAN single point with electric field gradients, 2 runs (8 atoms): 9 s (1,728 k-points) and 17 s (3,600 k-points) on 16 vCPUs (AMD EPYC).", "Our DFT code, r²SCAN single point (8 atoms, 864 k-points): 30 s on 4 vCPUs (AMD EPYC).", "Together these used 8.9 vCPU-minutes."]}}